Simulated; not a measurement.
{"formula": "Ba2AgSi", "space_group": "Amm2", "property": "plasma frequency and Fermi velocity", "method": {"name": "r²SCAN", "program": "The DFT code and BoltzTraP2 26.3.1", "known_error": "In our tests on 28 metals, its plasma frequencies missed the measured ones by 13% in the median and were mostly too high, most of all in the magnets Fe and FeSn, at 1.7 and 2.6 times the measured."}, "notes": ["BoltzTraP2 interpolated the bands from 268 irreducible k-points. The sums over the Fermi surface are at 300 K, without spin–orbit coupling. The plasma frequency is Drude's, unscreened. All electrons are taken to have one mean free path λ, which isn't calculated. Correlations that make electrons heavier are left out.", "These are the figures of the magnetic order that is given, and can change much with that order."], "caution": "The crystal's structure or ground state is in some doubt; see the notes after the results.", "structure": {"cell": {"a": 4.735, "b": 5.169, "c": 11.169}, "sites": [["Ba", "2a", 0, 0, 0], ["Ba", "2b", 0.5, 0, 0.2961], ["Ag", "2a", 0, 0, 0.688], ["Si", "2b", 0.5, 0, 0.6025]], "relaxed_in": "r²SCAN", "starting_structure": "a calculated one from the Alexandria database"}, "values": {"plasma_frequency_eV": 1.91, "rms_fermi_velocity_1e5_m_per_s": 2.79, "resistivity_times_mean_free_path_1e-16_ohm_m2": 40.9, "lowest_plasma_frequency_eV": 1.17, "highest_plasma_frequency_eV": 2.7, "resistivity_times_mean_free_path_along_best_axis_1e-16_ohm_m2": 22.7, "resistivity_times_mean_free_path_along_worst_axis_1e-16_ohm_m2": 88.5, "spin_polarisation_of_current_percent": -5}, "ground_state": {"method": "r²SCAN", "program": "dft", "energy_above_hull_meV_per_atom": 80, "magnetic_order": "ferromagnetic", "kind_of_order_is_decided_in_this_method": false}, "notes_on_the_results": {"notes": ["The plasma frequency is 2.70 eV along a, 1.53 along b and 1.17 along c, with a root mean square of 1.91.", "The resistivity times λ is 22.7 × 10⁻¹⁶ Ω m² along a, 55.6 along b and 88.5 along c, with a harmonic mean of 40.9.", "The mean plasma frequency is 1.32 eV for the majority spin and 1.39 eV for the minority spin, which add in squares. In these sums the two spins have 0.36 and 0.26 states per eV and atom, with root-mean-square velocities of 2.51 and 3.15 × 10⁵ m/s. With one relaxation time, the current's spin polarisation is 5%, in favour of the minority spin.", "The remaining notes are on the crystal's structure and ground state.", "The magnetic order is undecided, since a rougher run with opposed spins, which are slight within the atomic spheres, ended near or below parallel spins and wasn't followed up. DFT often gives a metal weak moments that the real one lacks, so this one's may not be real."]}, "run_times": {"this_property": ["r²SCAN single point with band energies, 3 runs (4 atoms, 1,512 k-points, spin-polarised): from 14 s (bands at 320 k-points) to 89 s (bands at 92 k-points) on 16 vCPUs, summing to 2.5 min.", "BoltzTraP2, band interpolation and Boltzmann transport, 2 runs (4 atoms, 6 bands): 2 s (92 irreducible k-points) and 2 s (268 irreducible k-points) on 4 vCPUs (AMD EPYC).", "Together these used 40 vCPU-minutes."]}}